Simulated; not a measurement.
{"formula": "CeO2", "space_group": "Fm-3m", "property": "phonon-limited carrier mobility", "of": {"carriers": "holes"}, "method": {"name": "Iterated Boltzmann equation with all phonons and electron–phonon matrix elements in PBEsol at the structure given, dipoles and quadrupoles included, on bands that our own script fitted to HSE06's, without spin–orbit coupling", "program": "ABINIT 10.8.3, and our DFT code for HSE06's bands", "known_error": "It leaves out defects, dopants, polarons and two-phonon scattering, and in our tests ten mobilities of crystals without oxygen came out 0.7 to 3.2 times those measured, and those of KTaO₃'s and anatase's electrons, which lie in bands of d states, five and eight times."}, "notes": ["The remaining notes are on the crystal's structure and ground state.", "The gap in r²SCAN is typically 20 to 30% too narrow, by our tests."], "caution": "Some of these results are doubtful; see the notes after them.", "structure": {"cell": {"a": 5.438}, "sites": [["Ce", "4a", 0, 0, 0], ["O", "8c", 0.25, 0.25, 0.25]], "relaxed_in": "r²SCAN", "starting_structure": "a measured one from the Crystallography Open Database"}, "values": {"drift_mobility_300K_cm2_per_V_s": 23, "weighted_mobility_300K_cm2_per_V_s": 460, "diffusion_coefficient_300K_cm2_per_s": 0.59, "momentum_relaxation_time_300K_fs": 18, "acoustic_branches_share_of_resistance_to_nearest_5_percent": 20, "conductivity_mass_300K_in_electron_masses": 1.4, "density_of_states_mass_of_all_valleys_300K_in_electron_masses": 7.5, "effective_density_of_states_300K_1e19_per_cm3": 51, "modelled_seebeck_coefficient_at_1e18_per_cm3_300K_microvolt_per_K": 690, "modelled_highest_power_factor_300K_microwatt_per_cm_K2": 45, "electronic_permittivity": 5.9, "static_permittivity": 28.2, "highest_phonon_energy_meV": 70}, "measured": ["The measured static permittivity is 23, at about 94% of the theoretical density, at room temperature, by microwave dielectric resonance, on a polycrystal (Santha et al., Journal of the American Ceramic Society, 2004).", "The measured electronic permittivity is 5.31, by optical transmission and reflection, on a quasi-single crystal (quoted by Zhang et al., Chemistry of Materials, 2022).", "A static permittivity can change greatly with temperature where a phonon is soft."], "ground_state": {"method": "r²SCAN", "program": "our DFT code", "energy_above_hull_meV_per_atom": 0, "magnetic_order": "none"}, "notes_on_the_results": {"notes": ["The holes lie in twelve valleys near k = (0.53, 0.53, 0) in the cell's reciprocal vectors. The valleys' places and number are PBEsol's.", "The permittivities are PBEsol's, with its gap widened by 1.47 eV, as much as HSE06 widens it between PBEsol's edges. 1/ε∞ − 1/ε₀, together with the polar phonons' energy, sets how strongly those of long wavelength scatter. At shorter wavelengths the scattering keeps more of PBEsol's own screening.", "The Seebeck coefficient and the power factor are from a model with these carriers alone, in which the conductivity is a power of the energy, fitted to the Boltzmann equation's solution. The power factor is the highest within the doping that the model covers, at about 5 × 10²⁰ per cm³. The model leaves out scattering by dopants, screening by their carriers, and phonon drag. In our tests on 19 samples of seven crystals, within the doping that it covers, it gave 0.3 to 1.4 times the measured Seebeck coefficients, and typically 0.8 times. It gave 1.2 to 6 times four measured power factors. Whether a crystal with so wide a gap can be doped that far isn't calculated. With a third as many wavevectors the power factor is 15% higher.", "With PBEsol's own bands (conductivity mass 1.5 mₑ) and electronic permittivity (7.4), the mobility would be about the same. With a third as many wavevectors for the carriers, the mobility is 11% higher, so a finer mesh would probably lower it further.", "So large a static permittivity rests on soft harmonic phonons, in a functional that didn't relax the structure, and may be far off. Seven such crystals got 0.5 to 4.7 times their measured values, and typically 1.2 times."]}, "run_times": {"this_property": ["ABINIT, PBEsol search for band valleys with its ground state (3 atoms): 91 s on 32 vCPUs (AMD EPYC).", "ABINIT, PBEsol DFPT electron–phonon coupling with its ground state and iterative Boltzmann mobilities (3 atoms, 4×4×4 q-mesh, k-meshes up to 28×28×28 near the band edge): 37 min on 60 vCPUs (AMD EPYC)."]}}